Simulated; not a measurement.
{"formula": "AgSe2O5", "space_group": "Pbcn", "property": "orbital make-up of the electronic states", "method": {"name": "r²SCAN, with Löwdin's projections of the states", "program": "our DFT code", "known_error": "In our tests on 61 crystals, our DFT code and VASP agreed within 0.05 eV on a centre and 1 point on a share nine times in ten, but another choice of orbitals often changes a share by 10 to 60% of itself, and typically moves a centre by 0.1 eV, or by 0.3 for an early metal's d and 0.7 for a metal's p."}, "notes": ["Our DFT code projects the states on free atoms' orbitals, made orthogonal by Löwdin's method, and our own script averages over energy, so counts and shares are approximate.", "A shell's centre is the mean energy of the middle 80% of its filled states, over all its element's atoms, and its marks are the means around their 10% and 90% points. Its count includes its share of the bonds, so a formally empty shell has one too.", "What a shell has below the lowest energy that is counted, as in the 2s bands of N, O and F, is left out, so its count can be short.", "Energies are from the valence-band top, and states are counted down to −12 eV. A shell may have gaps between its marks, so its centre is a mean and needn't be a level. Weight in a distant band can pull a mark far out, and the centre too.", "The shares of the highest filled and the lowest empty state are means over any states that are degenerate with them. Those within 0.3 eV can differ, since a flatter band nearby can outweigh that state.", "The rest of the states lies in shells that aren't named, such as most elements' outer s, or in no orbital, as between the atoms. Most metals' empty p shells aren't projected on, so their neighbours' counts and shares take in part of that weight.", "These states are calculated without spin–orbit coupling, which would split Se 4p.", "The remaining notes are on the crystal's structure and ground state.", "r²SCAN can choose the wrong magnetic order, or give one to a crystal that really has none."], "caution": "The crystal's structure or ground state is in some doubt; see the notes after the results.", "structure": {"cell": {"a": 6.705, "b": 11.457, "c": 6.344}, "sites": [["Ag", "4c", 0, 0.0671, 0.25], ["Se", "8d", 0.1243, 0.3453, 0.0355], ["O", "4c", 0, 0.4255, 0.25], ["O", "8d", 0.1715, 0.0644, 0.5314], ["O", "8d", 0.2091, 0.228, 0.1589]], "relaxed_in": "r²SCAN", "starting_structure": "a calculated one from the Alexandria database"}, "values": {"filled_shells": {"Ag 4d": {"electrons_per_atom": 9.4, "centre_eV": -2.74, "lower_mark_eV": -4.9, "upper_mark_eV": -0.8}, "Se 4p": {"electrons_per_atom": 2.1, "centre_eV": -5.2, "lower_mark_eV": -7.1, "upper_mark_eV": -1.6}, "O 2p": {"electrons_per_atom": 4.8, "centre_eV": -3.25, "lower_mark_eV": -6.5, "upper_mark_eV": -0.9}}, "shares_within_0.3_eV_of_the_valence_band_top_percent": {"O 2p": 56, "Ag 4d": 34, "Se 4p": 4, "the rest": 5}, "shares_within_0.3_eV_of_the_conduction_band_bottom_percent": {"O 2p": 46, "Ag 4d": 45, "Se 4p": 3, "the rest": 6}, "shares_of_the_highest_filled_state_percent": {"O 2p": 58, "Ag 4d": 34, "Se 4p": 3, "the rest": 5}, "shares_of_the_lowest_empty_state_percent": {"Ag 4d": 48, "O 2p": 42, "Se 4p": 4, "the rest": 6}}, "ground_state": {"method": "r²SCAN", "program": "our DFT code", "energy_above_hull_meV_per_atom": 47, "magnetic_order": "antiferromagnetic"}, "notes_on_the_results": {"notes": ["The remaining notes are on the crystal's structure and ground state.", "Another structure of this formula, one built by analogy with a form of CuSe₂O₅, in space group C2/c, lies 43 meV per atom below the crystal.", "Without a U, the gap in r²SCAN of a compound with moments on an open d shell can be several times too narrow."]}, "run_times": {"this_property": ["Our DFT code, r²SCAN single point with density of states (64 atoms, 45 k-points, 225-point k-mesh for the density of states, spin-polarised): 13 min on 16 vCPUs (Intel Xeon)."]}}